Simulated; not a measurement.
{"formula": "CaGa2O4", "space_group": "P2_1/c", "property": "point defect", "of": {"defect": "interstitial Ga"}, "method": {"name": "DD-RSH-CAM supercell at one k-point, with the atoms held where r²SCAN left them after a search in PBEsol, and corrected for its size", "program": "VASP 6.6.1, with our DFT code for the band gap and the permittivities, and pydefect 0.10.1 for the correction", "known_error": "This sort of defect wasn't checked systematically, but donors' levels deeper than 0.1 eV were 0.4 eV from measured ones on average, and anion vacancies' 0.2 eV."}, "notes": ["Charges from +3 to +1 were calculated, in a supercell of 112 atoms whose images lie 11.9 Å apart. There, at one mean-value k-point, away from Γ, VASP relaxed nine defect structures with PBEsol, and then, with r²SCAN, the best at each charge that the defect held. A relaxation stops, often at its first step in the second functional, once it is predicted to gain under 4 meV more in the first or 8 meV in the second, and that gain is counted. One that runs out of steps may have up to 50 meV left. The size correction (after Kumagai and Oba) uses a static permittivity of 9.2 to 11.5 by axis.", "Only its likeliest places were calculated, so a lower one may have been missed. Only the nearest neighbours are listed, so longer bonds may be left out.", "In our tests on nine oxides of Zn, Cd or main-group metals, DD-RSH-CAM's gap was always wider than the measured one, by 0.7 eV on average. So this gap may be too wide, and levels may lie nearer one edge or both than is given.", "The remaining notes are on the crystal's structure and ground state.", "The gap in r²SCAN is typically 20 to 30% too narrow, by our tests."], "caution": "Some of these results are doubtful; see the notes after them.", "values": {"host_band_gap_eV": 6.8, "stable_charges": null, "transition_levels": [{"charges": "+3/+1", "above_valence_band_eV": 4.43, "below_conduction_band_eV": 2.38}, {"charges": "+1/0", "above_valence_band_eV": null, "below_conduction_band_eV": null}]}, "structure": {"cell": {"a": 7.967, "b": 8.807, "c": 10.588, "beta": 94.86}, "sites": [["Ca", "4e", -0.0009, 0.2127, 0.1297], ["Ca", "4e", 0.4615, 0.236, 0.1468], ["Ga", "4e", 0.1749, 0.554, 0.1392], ["Ga", "4e", 0.2356, 0.059, 0.3698], ["Ga", "4e", 0.2898, 0.6096, 0.6177], ["Ga", "4e", 0.3011, 0.0951, 0.8907], ["O", "4e", 0.029, 0.5285, 0.825], ["O", "4e", 0.1362, 0.7426, 0.0702], ["O", "4e", 0.2085, 0.0703, 0.044], ["O", "4e", 0.2317, 0.2454, 0.2856], ["O", "4e", 0.2753, 0.0848, 0.5411], ["O", "4e", 0.2752, 0.587, 0.303], ["O", "4e", 0.3723, 0.5633, 0.7819], ["O", "4e", 0.4871, 0.6639, 0.5525]], "relaxed_in": "r²SCAN", "starting_structure": "a measured one from the Crystallography Open Database"}, "ground_state": {"method": "r²SCAN", "program": "our DFT code", "energy_above_hull_meV_per_atom": 1, "magnetic_order": "none"}, "notes_on_the_results": {"notes": ["VASP then ran DD-RSH-CAM on three of the defect's structures and on the perfect cell, with the atoms held. Those are the states that were stable in r²SCAN or might become so, and the hybrid hasn't tested any other charge. The valence-band top is the perfect cell's highest level, moved by r²SCAN's step from its k-point to the true top, and the gap of 6.8 eV is DD-RSH-CAM's by our DFT code. DD-RSH-CAM's share of exact exchange falls from 100% at short range to 31% at long range, which is the inverse of the crystal's electronic permittivity, and is half way between at 0.4 Å.", "The study in r²SCAN has these doubts. No charge more negative than +1 was calculated. The defect may rearrange again to take more carriers, so which of those are stable isn't known. The hybrid ran only on its structures, so a level beside a charge of 0 isn't settled here either.", "As the Fermi level rises through the gap, the defect's charge seems to go from +3 to +1, then 0. (+3/+1) lies 4.43 eV above the valence-band top and 2.38 eV below the conduction-band bottom. It takes more than one electron at once, but there the charge +2 lies 0.08 eV higher, so near that a negative U isn't shown. (+1/0) is shallow: no supercell had that charge, and a hydrogen-like model with a calculated band mass of 0.38 free-electron masses binds it by roughly 0.047 eV. No negative state was found to be stable in the gap.", "Counting from the valence-band top, the study from r²SCAN's energies, in HSE06's gap of 4.9 eV, has (+3/+1) at 2.95 eV; (+1/0) shallow, about 0.047 eV from the conduction-band bottom by a hydrogen-like model. That puts (+3/+1) 1.93 eV below HSE06's conduction-band bottom. Not all of that study's levels are settled.", "At a charge of +3, it has 6 O at 1.94 to 2.30 Å, and 2 O atoms have moved 0.6 to 0.7 Å towards it. At a charge of +1, it has 3 O at 2.07 to 2.28 Å.", "No run was made at a charge of 0, so a deeper state there isn't ruled out. No run was made at a negative charge, since the search stops where PBEsol shows no level of the defect's own for more electrons, so such a state isn't ruled out. No search was made for a distortion that traps its electron on the host's atoms, and one so light is taken to stay free.", "Another form of this crystal is 3 meV per atom lower, so this one may be unstable to a distortion that this supercell can't hold."]}, "run_times": {"this_property": ["Our DFT code, r²SCAN DFPT permittivity and Born charges with their ground state (56 atoms, 18 k-points, further k-points of its own for the field's response): 92 s on 16 vCPUs (AMD EPYC).", "Our DFT code, RPA@r²SCAN dielectric matrix at one q-point with its ground state (56 atoms, 1 k-point, 3,088 empty bands, 100 eV screening cutoff): 3.1 min on 16 vCPUs (AMD EPYC).", "Our DFT code, DD-RSH-CAM single point (56 atoms, 8 k-points): 4.3 min on 32 vCPUs (AMD EPYC).", "Our DFT code, r²SCAN single point (56 atoms, 18 k-points): 14 s on 16 vCPUs (AMD EPYC).", "Our DFT code, HSE06 single point (56 atoms, 8 k-points): 2.6 min on 32 vCPUs (AMD EPYC).", "Our DFT code, r²SCAN single point with band energies (56 atoms, 36 k-points, bands at 4 k-points): 22 s on 16 vCPUs (AMD EPYC).", "Our DFT code, r²SCAN DFPT Γ-point phonons, permittivity and Born charges with their ground state (56 atoms, 18 k-points, further k-points of its own for the field's response): 12 min on 16 vCPUs (AMD EPYC).", "pydefect, finite-size charge corrections, 15 runs: 2 to 3 s each on 4 vCPUs (AMD EPYC), summing to 40 s.", "Its runs, timed or not, include those on the perfect crystal, and the semilocal search for the defect's structures."]}}